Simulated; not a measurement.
{"formula": "C15H15BrO3", "space_group": "P2_1", "property": "refractive index and optical absorption", "method": {"name": "r²SCAN+rVV10 by independent particles, moved to HSE06's gap, without excitons, local fields, phonons or spin–orbit coupling", "program": "dft", "known_error": "In our tests on three crystals of molecules or rare-gas atoms the refractive index was 6 to 9% too high, partly because their relaxed cells are denser than the measured ones."}, "notes": ["Local fields, which are strong in a molecule or a molecular ion, would lower the index most along its bonds, and can halve the birefringence, though they hardly changed a carbonate's.", "The onsets rest on HSE06's gap, which is too narrow in such crystals, and leave out excitons, which lower a real edge and so take back much of that error, or reverse it. In our two tests, that gap lay 0.3 and 0.4 eV above the measured edge of absorption.", "Coordinates of k are in the reciprocal axes of the conventional cell.", "The remaining notes are on the crystal's structure and ground state.", "In a crystal of molecules, the gap in r²SCAN+rVV10 was typically 35 to 45% narrower than by G₀W₀ in our tests."], "structure": {"cell": {"a": 7.756, "b": 5.857, "c": 15.084, "beta": 101.72}, "sites": [["C", "2a", 0.0276, 0, 0.187], ["C", "2a", 0.1745, 0.7785, 0.0349], ["C", "2a", 0.1963, 0.2361, 0.8021], ["C", "2a", 0.1878, 0.9896, 0.4698], ["C", "2a", 0.2095, 0.013, 0.381], ["C", "2a", 0.2189, 0.0193, 0.179], ["C", "2a", 0.235, 0.9648, 0.0812], ["C", "2a", 0.2582, 0.7996, 0.5194], ["C", "2a", 0.2948, 0.2641, 0.1948], ["C", "2a", 0.3043, 0.8506, 0.3426], ["C", "2a", 0.3352, 0.8622, 0.2479], ["C", "2a", 0.3307, 0.1588, 0.0466], ["C", "2a", 0.3519, 0.6346, 0.4826], ["C", "2a", 0.3762, 0.6634, 0.3948], ["C", "2a", 0.4251, 0.2827, 0.1316], ["H", "2a", 0.1036, 0.6462, 0.0627], ["H", "2a", 0.1167, 0.1177, 0.4998], ["H", "2a", 0.153, 0.1615, 0.3431], ["H", "2a", 0.1861, 0.3852, 0.1762], ["H", "2a", 0.1937, 0.7554, 0.9662], ["H", "2a", 0.2139, 0.0533, 0.8118], ["H", "2a", 0.2153, 0.2863, 0.7353], ["H", "2a", 0.2871, 0.331, 0.8534], ["H", "2a", 0.2333, 0.274, 0.0064], ["H", "2a", 0.3565, 0.2952, 0.2653], ["H", "2a", 0.4057, 0.4876, 0.5222], ["H", "2a", 0.4174, 0.0995, 0.0026], ["H", "2a", 0.4555, 0.4603, 0.1199], ["H", "2a", 0.4525, 0.5407, 0.3653], ["H", "2a", 0.4519, 0.6951, 0.839], ["O", "2a", 0.0168, 0.2807, 0.8094], ["O", "2a", 0.0729, 0.6578, 0.8114], ["O", "2a", 0.4549, 0.7539, 0.2278], ["Br", "2a", 0.228, 0.7632, 0.6401]], "relaxed_in": "r²SCAN+rVV10", "starting_structure": "a measured one from the Crystallography Open Database"}, "values": {"refractive_index_at_long_wavelengths": 1.71, "electronic_permittivity": 2.94, "refractive_index_at_589_nm": 1.75, "refractive_index_at_589_nm_by_polarisation": {"at 26° from a": 1.63, "along b": 1.74, "at 14° from c": 1.88}, "birefringence_at_long_wavelengths": 0.215, "birefringence_at_589_nm": 0.25, "abbe_number": 26, "onset_of_direct_absorption_at_1_per_μm_eV": 4.23, "onset_above_band_gap_eV": 0.02, "onset_of_direct_absorption_at_10_per_μm_eV": 4.72, "direct_absorption_at_589_nm_per_μm": 0, "efficiency_of_an_ideal_solar_cell_0.5_μm_thick_by_direct_absorption_percent": 0.0}, "ground_state": {"method": "r²SCAN+rVV10", "program": "dft", "energy_above_hull_meV_per_atom": 219, "magnetic_order": "none"}, "notes_on_the_results": {"notes": ["Every transition is moved up by 0.96 eV, which makes the least direct gap 4.21 eV, as in HSE06. That is also its band gap.", "The transition across r²SCAN+rVV10's least direct gap, at a point near k = (0.49, 0.43, −0.22), is weak: its Kane energy 2|p|²/m is 0.03 eV, as a mean over polarisations. That is summed over the 2 transitions within about 0.03 eV of the lowest. The first transition at that point whose mean Kane energy is 1 eV or more lies 0.55 eV higher.", "Some polarisation reaches 1 per μm at 4.21 eV, and at 4.73 eV all of them do, a spread of 0.52 eV. The first polarisation lies at 19° from c and the last at 26° from a, 86° apart. In between, the strongest absorption falls back to 1.4 per μm, at 4.37 eV.", "Up to 11 eV, the mean ε₂, smoothed by 0.1 eV, has 7 peaks, of which the lowest in energy and the most prominent are 3.8 at 4.8 eV, 1.8 at 5.8 eV, 2.8 at 6.4 eV and 2.4 at 9.6 eV."]}, "run_times": {"this_property": ["HSE06 single point with band energies (68 atoms, 8 k-points, bands at 6 k-points): 66 s on 16 vCPUs (AMD EPYC).", "r²SCAN+rVV10 single point with independent-particle optics (68 atoms, 32 k-points, 16-point k-mesh for the optics, 263 bands, k·p interpolation between the k-points): 2.4 min on 16 vCPUs (Intel Xeon).", "r²SCAN+rVV10 single point with independent-particle optics (68 atoms, 32 k-points, 1 k-point for the optics, 95 empty bands): 68 s on 16 vCPUs (Intel Xeon).", "Together these used 75 vCPU-minutes."]}}